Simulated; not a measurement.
{"material": "amorphous Y₀.₆Er₀.₄O₁.₅ on 4H-SiC", "family": "amorphous insulators on GaN and silicon carbide", "design": {"channel": "4H-SiC", "host": "Y", "guest": "Er", "share": 0.4, "nitrogen": 0}, "what": "one periodic stack of amorphous Y₀.₆Er₀.₄O₁.₅ and 4H-SiC(0001), with two interfaces", "formula": "Er15Y23C120H24O69Si120", "method": "Quenched from the melt with the learned potential PET-MAD, and partly relaxed in r²SCAN (our DFT code) with the channel's inner planes held. The barriers use this stack's line-up, HSE06 edges for the channel, and dielectric-dependent PBE0 edges for the vibrating glass. The channel is two mirrored halves, whose backs are capped with hydrogen and face each other across a gap.", "check_against_measurements": {"summary": "Barriers for holes were compared with 18 photoemission values from three groups, mostly of simple oxides on GaN. A change of insulator within one group's values was 0.63 eV off, against 1.03 eV for predicting no change, but among the metal oxides alone it was hardly better than predicting no change. Barriers for electrons failed the same check (1.6 eV off, no better than no change), and oxynitrides, the interface's own dipole and the other properties are unchecked.", "properties": {"barrier for holes": {"bar": "missed, with an error in a change of 0.63 eV, where 0.5 was allowed and predicting no change gives 1.03", "least_change_taken_as_resolved": "0.65 eV"}}, "failed": {"barrier for electrons": "an error in a change of 1.63 eV, against a bar of 0.50 and 1.60 for predicting no change"}}, "known_limit": "Against 12 measured cases on GaN and SiC, ten of this method's conduction edges were within about 0.8 eV, as often high as low. MgO's was about 3 eV too low, and that of an oxide of Al and Ti 1.5 eV too high. So a change in the barrier for electrons between insulators was no better than predicting none. Where our DFT code holds a lanthanide's 4f shell in the core, it uses pslibrary's PAW files with an added f projector. That projector was set by agreement with VASP, so a repeat in VASP isn't wholly independent.", "caveats": ["The learned potential treated Er as Y. DFT has Er with its 4f shell in the core, so the edges leave out any 4f levels.", "By our own rule, a cell is partly crystallised if its cations' strongest Bragg peak is over half a perfect crystal's. Glassy ones have 0.15 to 0.4 of it, and some lie between.", "The hybrid's gaps of these glasses can miss those of real films by about 2 eV either way. Silica's is 9.9 eV against a measured 8.9 (Afanas'ev and Stesmans, 2000), and MgO's barriers on GaN are 2.3 eV for holes and 0.1 for electrons, against a measured 1.2 and 2.8 (Supardan and colleagues, 2019)."], "quench_ps": 13.8, "partly_crystallised": false, "strongest_bragg_peak_of_the_cations": 0.309, "barriers_ev": {"electrons": 0.112, "holes": 2.358}, "r2scan_gap_at_one_k_point_ev": 1.794, "largest_force_left_ev_angstrom": 0.099, "structure_from_learned_potential": {"lattice_angstrom": [[9.228, 5.328, 0.0], [-9.228, 5.328, 0.0], [0.0, 0.0, 45.415]], "sites_fractional": [["Si", 0.9981, 0.5017, 0.6047], ["Si", 0.1657, 0.8359, 0.6035], ["Si", 0.0016, 0.0122, 0.6031], ["Si", 0.1753, 0.3422, 0.6042], ["Si", 0.3333, 0.6721, 0.6052], ["Si", 0.3347, 0.1725, 0.6035], ["Si", 0.5059, 0.5057, 0.604], ["Si", 0.6695, 0.8408, 0.6054], ["Si", 0.5001, 0.0036, 0.5947], ["Si", 0.6632, 0.3371, 0.6048], ["Si", 0.8367, 0.6778, 0.6037], ["Si", 0.8351, 0.1704, 0.6047], ["C", 0.1657, 0.6686, 0.5905], ["C", 0.3324, 0.0026, 0.5892], ["C", 0.1703, 0.1743, 0.5893], ["C", 0.3386, 0.5088, 0.5901], ["C", 0.5003, 0.8359, 0.5899], ["C", 0.5008, 0.337, 0.5893], ["C", 0.6695, 0.6747, 0.5901], ["C", 0.832, 0.0051, 0.5895], ["C", 0.6683, 0.1717, 0.5902], ["C", 0.8326, 0.5045, 0.5908], ["C", 0.0033, 0.8421, 0.5896], ["C", 0.0021, 0.3366, 0.5907], ["Si", 0.1659, 0.666, 0.5485], ["Si", 0.3322, 0.0002, 0.5471], ["Si", 0.1673, 0.1686, 0.5481], ["Si", 0.334, 0.5013, 0.5485], ["Si", 0.5, 0.8324, 0.5475], ["Si", 0.5001, 0.3345, 0.5481], ["Si", 0.6674, 0.6682, 0.5485], ["Si", 0.8332, 0.0007, 0.5482], ["Si", 0.6679, 0.1684, 0.5474], ["Si", 0.833, 0.5011, 0.5487], ["Si", 0.0001, 0.8345, 0.5482], ["Si", 0.0007, 0.3337, 0.5487], ["C", 0.1667, 0.5, 0.5342], ["C", 0.3333, 0.8333, 0.5342], ["C", 0.1667, 1.0, 0.5342], ["C", 0.3333, 0.3333, 0.5342], ["C", 0.5, 0.6667, 0.5342], ["C", 0.5, 0.1667, 0.5342], ["C", 0.6667, 0.5, 0.5342], ["C", 0.8333, 0.8333, 0.5342], ["C", 0.6667, 1.0, 0.5342], ["C", 0.8333, 0.3333, 0.5342], ["C", 0.0, 0.6667, 0.5342], ["C", 0.0, 0.1667, 0.5342], ["Si", 0.1667, 0.5, 0.4925], ["Si", 0.3333, 0.8333, 0.4925], ["Si", 0.1667, 1.0, 0.4925], ["Si", 0.3333, 0.3333, 0.4925], ["Si", 0.5, 0.6667, 0.4925], ["Si", 0.5, 0.1667, 0.4925], ["Si", 0.6667, 0.5, 0.4925], ["Si", 0.8333, 0.8333, 0.4925], ["Si", 0.6667, 1.0, 0.4925], ["Si", 0.8333, 0.3333, 0.4925], ["Si", 0.0, 0.6667, 0.4925], ["Si", 0.0, 0.1667, 0.4925], ["C", 0.1667, 0.6667, 0.4786], ["C", 0.3333, 0.0, 0.4786], ["C", 0.1667, 0.1667, 0.4786], ["C", 0.3333, 0.5, 0.4786], ["C", 0.5, 0.8333, 0.4786], ["C", 0.5, 0.3333, 0.4786], ["C", 0.6667, 0.6667, 0.4786], ["C", 0.8333, 0.0, 0.4786], ["C", 0.6667, 0.1667, 0.4786], ["C", 0.8333, 0.5, 0.4786], ["C", 0.0, 0.8333, 0.4786], ["C", 0.0, 0.3333, 0.4786], ["Si", 0.1667, 0.6667, 0.4371], ["Si", 0.3333, 0.0, 0.4371], ["Si", 0.1667, 0.1667, 0.4371], ["Si", 0.3333, 0.5, 0.4371], ["Si", 0.5, 0.8333, 0.4371], ["Si", 0.5, 0.3333, 0.4371], ["Si", 0.6667, 0.6667, 0.4371], ["Si", 0.8333, 0.0, 0.4371], ["Si", 0.6667, 0.1667, 0.4371], ["Si", 0.8333, 0.5, 0.4371], ["Si", 0.0, 0.8333, 0.4371], ["Si", 0.0, 0.3333, 0.4371], ["C", 1.0, 0.5, 0.4234], ["C", 0.1667, 0.8333, 0.4234], ["C", 0.0, 0.0, 0.4234], ["C", 0.1667, 0.3333, 0.4234], ["C", 0.3333, 0.6667, 0.4234], ["C", 0.3333, 0.1667, 0.4234], ["C", 0.5, 0.5, 0.4234], ["C", 0.6667, 0.8333, 0.4234], ["C", 0.5, 1.0, 0.4234], ["C", 0.6667, 0.3333, 0.4234], ["C", 0.8333, 0.6667, 0.4234], ["C", 0.8333, 0.1667, 0.4234], ["Si", 1.0, 0.5, 0.3817], ["Si", 0.1667, 0.8333, 0.3817], ["Si", 0.0, 0.0, 0.3817], ["Si", 0.1667, 0.3333, 0.3817], ["Si", 0.3333, 0.6667, 0.3817], ["Si", 0.3333, 0.1667, 0.3817], ["Si", 0.5, 0.5, 0.3817], ["Si", 0.6667, 0.8333, 0.3817], ["Si", 0.5, 1.0, 0.3817], ["Si", 0.6667, 0.3333, 0.3817], ["Si", 0.8333, 0.6667, 0.3817], ["Si", 0.8333, 0.1667, 0.3817], ["C", 0.1667, 0.6667, 0.3678], ["C", 0.3333, 0.0, 0.3678], ["C", 0.1667, 0.1667, 0.3678], ["C", 0.3333, 0.5, 0.3678], ["C", 0.5, 0.8333, 0.3678], ["C", 0.5, 0.3333, 0.3678], ["C", 0.6667, 0.6667, 0.3678], ["C", 0.8333, 0.0, 0.3678], ["C", 0.6667, 0.1667, 0.3678], ["C", 0.8333, 0.5, 0.3678], ["C", 0.0, 0.8333, 0.3678], ["C", 0.0, 0.3333, 0.3678], ["H", 0.1667, 0.6667, 0.3442], ["H", 0.3333, 0.0, 0.3442], ["H", 0.1667, 0.1667, 0.3442], ["H", 0.3333, 0.5, 0.3442], ["H", 0.5, 0.8333, 0.3442], ["H", 0.5, 0.3333, 0.3442], ["H", 0.6667, 0.6667, 0.3442], ["H", 0.8333, 0.0, 0.3442], ["H", 0.6667, 0.1667, 0.3442], ["H", 0.8333, 0.5, 0.3442], ["H", 0.0, 0.8333, 0.3442], ["H", 0.0, 0.3333, 0.3442], ["Si", 0.0004, 0.5004, 0.9984], ["Si", 0.1627, 0.8332, 0.9987], ["Si", 0.0004, 0.0001, 0.9999], ["Si", 0.1688, 0.3327, 0.9985], ["Si", 0.3314, 0.6679, 0.9996], ["Si", 0.3403, 0.172, 0.9987], ["Si", 0.4994, 0.5026, 0.0017], ["Si", 0.6643, 0.8318, 0.9995], ["Si", 0.4984, 0.9979, 0.0005], ["Si", 0.6706, 0.3309, 0.0007], ["Si", 0.8271, 0.6613, 0.9999], ["Si", 0.8372, 0.1661, 0.9995], ["C", 0.165, 0.6678, 0.013], ["C", 0.3316, 0.0002, 0.0129], ["C", 0.1695, 0.1668, 0.013], ["C", 0.331, 0.5005, 0.0138], ["C", 0.499, 0.8323, 0.0139], ["C", 0.5041, 0.3356, 0.0139], ["C", 0.6662, 0.6683, 0.0145], ["C", 0.8329, 0.9987, 0.0133], ["C", 0.6681, 0.1634, 0.0138], ["C", 0.8347, 0.4991, 0.0138], ["C", 0.9966, 0.831, 0.013], ["C", 0.0016, 0.334, 0.0128], ["Si", 0.1662, 0.6668, 0.055], ["Si", 0.3326, 0.9999, 0.055], ["Si", 0.1674, 0.1669, 0.0549], ["Si", 0.3323, 0.5, 0.0553], ["Si", 0.4998, 0.833, 0.0554], ["Si", 0.5006, 0.3335, 0.0554], ["Si", 0.6669, 0.6673, 0.0557], ["Si", 0.8331, 0.9998, 0.0552], ["Si", 0.6672, 0.166, 0.0554], ["Si", 0.8339, 0.4999, 0.0553], ["Si", 0.9995, 0.8329, 0.0551], ["Si", 0.0003, 0.3336, 0.0548], ["C", 0.1667, 0.5, 0.0692], ["C", 0.3333, 0.8333, 0.0692], ["C", 0.1667, 1.0, 0.0692], ["C", 0.3333, 0.3333, 0.0692], ["C", 0.5, 0.6667, 0.0692], ["C", 0.5, 0.1667, 0.0692], ["C", 0.6667, 0.5, 0.0692], ["C", 0.8333, 0.8333, 0.0692], ["C", 0.6667, 1.0, 0.0692], ["C", 0.8333, 0.3333, 0.0692], ["C", 0.0, 0.6667, 0.0692], ["C", 0.0, 0.1667, 0.0692], ["Si", 0.1667, 0.5, 0.1109], ["Si", 0.3333, 0.8333, 0.1109], ["Si", 0.1667, 1.0, 0.1109], ["Si", 0.3333, 0.3333, 0.1109], ["Si", 0.5, 0.6667, 0.1109], ["Si", 0.5, 0.1667, 0.1109], ["Si", 0.6667, 0.5, 0.1109], ["Si", 0.8333, 0.8333, 0.1109], ["Si", 0.6667, 1.0, 0.1109], ["Si", 0.8333, 0.3333, 0.1109], ["Si", 0.0, 0.6667, 0.1109], ["Si", 0.0, 0.1667, 0.1109], ["C", 0.1667, 0.6667, 0.1248], ["C", 0.3333, 0.0, 0.1248], ["C", 0.1667, 0.1667, 0.1248], ["C", 0.3333, 0.5, 0.1248], ["C", 0.5, 0.8333, 0.1248], ["C", 0.5, 0.3333, 0.1248], ["C", 0.6667, 0.6667, 0.1248], ["C", 0.8333, 0.0, 0.1248], ["C", 0.6667, 0.1667, 0.1248], ["C", 0.8333, 0.5, 0.1248], ["C", 0.0, 0.8333, 0.1248], ["C", 0.0, 0.3333, 0.1248], ["Si", 0.1667, 0.6667, 0.1663], ["Si", 0.3333, 0.0, 0.1663], ["Si", 0.1667, 0.1667, 0.1663], ["Si", 0.3333, 0.5, 0.1663], ["Si", 0.5, 0.8333, 0.1663], ["Si", 0.5, 0.3333, 0.1663], ["Si", 0.6667, 0.6667, 0.1663], ["Si", 0.8333, 0.0, 0.1663], ["Si", 0.6667, 0.1667, 0.1663], ["Si", 0.8333, 0.5, 0.1663], ["Si", 0.0, 0.8333, 0.1663], ["Si", 0.0, 0.3333, 0.1663], ["C", 1.0, 0.5, 0.1801], ["C", 0.1667, 0.8333, 0.1801], ["C", 0.0, 0.0, 0.1801], ["C", 0.1667, 0.3333, 0.1801], ["C", 0.3333, 0.6667, 0.1801], ["C", 0.3333, 0.1667, 0.1801], ["C", 0.5, 0.5, 0.1801], ["C", 0.6667, 0.8333, 0.1801], ["C", 0.5, 1.0, 0.1801], ["C", 0.6667, 0.3333, 0.1801], ["C", 0.8333, 0.6667, 0.1801], ["C", 0.8333, 0.1667, 0.1801], ["Si", 1.0, 0.5, 0.2218], ["Si", 0.1667, 0.8333, 0.2218], ["Si", 0.0, 0.0, 0.2218], ["Si", 0.1667, 0.3333, 0.2218], ["Si", 0.3333, 0.6667, 0.2218], ["Si", 0.3333, 0.1667, 0.2218], ["Si", 0.5, 0.5, 0.2218], ["Si", 0.6667, 0.8333, 0.2218], ["Si", 0.5, 1.0, 0.2218], ["Si", 0.6667, 0.3333, 0.2218], ["Si", 0.8333, 0.6667, 0.2218], ["Si", 0.8333, 0.1667, 0.2218], ["C", 0.1667, 0.6667, 0.2357], ["C", 0.3333, 0.0, 0.2357], ["C", 0.1667, 0.1667, 0.2357], ["C", 0.3333, 0.5, 0.2357], ["C", 0.5, 0.8333, 0.2357], ["C", 0.5, 0.3333, 0.2357], ["C", 0.6667, 0.6667, 0.2357], ["C", 0.8333, 0.0, 0.2357], ["C", 0.6667, 0.1667, 0.2357], ["C", 0.8333, 0.5, 0.2357], ["C", 0.0, 0.8333, 0.2357], ["C", 0.0, 0.3333, 0.2357], ["H", 0.1667, 0.6667, 0.2592], ["H", 0.3333, 0.0, 0.2592], ["H", 0.1667, 0.1667, 0.2592], ["H", 0.3333, 0.5, 0.2592], ["H", 0.5, 0.8333, 0.2592], ["H", 0.5, 0.3333, 0.2592], ["H", 0.6667, 0.6667, 0.2592], ["H", 0.8333, 0.0, 0.2592], ["H", 0.6667, 0.1667, 0.2592], ["H", 0.8333, 0.5, 0.2592], ["H", 0.0, 0.8333, 0.2592], ["H", 0.0, 0.3333, 0.2592], ["O", 0.0007, 0.7077, 0.8579], ["O", 0.1529, 0.8311, 0.9619], ["O", 0.6673, 1.0, 0.8435], ["O", 0.9508, 0.9716, 0.8465], ["Er", 0.2564, 0.7842, 0.6772], ["Er", 0.9146, 0.1569, 0.8568], ["O", 0.1311, 0.3762, 0.8479], ["Er", 0.083, 0.8611, 0.7322], ["Y", 0.4964, 0.8022, 0.8679], ["O", 0.286, 0.8283, 0.7431], ["O", 0.7142, 0.4426, 0.7915], ["Y", 0.0179, 0.8909, 0.6678], ["O", 0.1303, 0.2308, 0.9016], ["O", 0.198, 0.9896, 0.812], ["O", 0.6539, 0.7907, 0.8997], ["O", 0.9974, 0.0293, 0.6383], ["O", 0.6608, 0.387, 0.6984], ["O", 0.1687, 0.4094, 0.7578], ["Y", 0.8022, 0.7485, 0.8741], ["O", 0.658, 0.3301, 0.6404], ["Y", 0.7351, 0.2437, 0.8051], ["O", 0.4999, 0.513, 0.9661], ["O", 0.8716, 0.1228, 0.7984], ["Y", 0.6314, 0.912, 0.7971], ["O", 0.5226, 0.9636, 0.9048], ["O", 0.1924, 0.3599, 0.6401], ["O", 0.3392, 0.6878, 0.6411], ["O", 0.3606, 0.3597, 0.7976], ["O", 0.9763, 0.4882, 0.9006], ["Y", 0.029, 0.3435, 0.9301], ["O", 0.0145, 0.7754, 0.7782], ["Er", 0.589, 0.4203, 0.9358], ["O", 0.5609, 0.5375, 0.7526], ["O", 0.3264, 0.8588, 0.8495], ["Er", 0.3126, 0.3692, 0.8708], ["O", 0.988, 0.4928, 0.6411], ["O", 0.5893, 0.2446, 0.8391], ["O", 0.7456, 0.7915, 0.7885], ["O", 0.1694, 0.3283, 0.9626], ["O", 0.1997, 0.5476, 0.6938], ["Y", 0.6574, 0.3979, 0.7448], ["Y", 0.3076, 0.6316, 0.7374], ["Y", 0.0297, 0.3441, 0.6692], ["O", 0.8424, 0.1499, 0.9042], ["O", 0.8492, 0.6955, 0.6397], ["Y", 0.4409, 0.2098, 0.679], ["O", 0.9727, 0.8881, 0.9073], ["O", 0.3243, 0.1795, 0.8567], ["O", 0.845, 0.1636, 0.9626], ["O", 0.3484, 0.3449, 0.6997], ["O", 0.1691, 0.8403, 0.6393], ["O", 0.6816, 0.9649, 0.7475], ["Er", 0.404, 0.1875, 0.8089], ["O", 0.4987, 0.7159, 0.7071], ["O", 0.3349, 0.1602, 0.6384], ["Y", 0.4684, 0.0872, 0.8734], ["O", 0.4115, 0.7076, 0.7839], ["Y", 0.9836, 0.9651, 0.7962], ["Er", 0.664, 0.1465, 0.9344], ["O", 0.8944, 0.1755, 0.7004], ["Y", 0.8214, 0.5192, 0.6673], ["Er", 0.3301, 0.8476, 0.9324], ["O", 0.518, 0.5071, 0.6393], ["Er", 0.1394, 0.9483, 0.8625], ["Y", 0.759, 0.4232, 0.8712], ["Er", 0.2922, 0.2909, 0.7454], ["Y", 0.7032, 0.0104, 0.6752], ["O", 0.2258, 0.9919, 0.6955], ["O", 0.2684, 0.9844, 0.9044], ["Er", 0.3946, 0.5391, 0.6718], ["O", 0.3334, 0.6792, 0.9634], ["O", 0.7475, 0.2491, 0.7549], ["Er", 0.9111, 0.1791, 0.7481], ["O", 0.0008, 0.503, 0.962], ["O", 0.889, 0.3938, 0.8375], ["O", 0.4437, 0.2029, 0.7514], ["O", 0.722, 0.579, 0.841], ["O", 0.9989, 0.0019, 0.9637], ["O", 0.4381, 0.5977, 0.8399], ["O", 0.8793, 0.8415, 0.7099], ["Y", 0.6845, 0.7621, 0.7356], ["O", 0.3593, 0.1884, 0.9627], ["Y", 0.9166, 0.6054, 0.8123], ["Y", 0.1801, 0.098, 0.9321], ["Y", 0.515, 0.0385, 0.7401], ["Er", 0.1281, 0.5893, 0.8637], ["Y", 0.2399, 0.484, 0.8052], ["O", 0.0265, 0.6979, 0.6937], ["Y", 0.5817, 0.5642, 0.8033], ["O", 0.4499, 0.4627, 0.9074], ["O", 0.6618, 0.8549, 0.6407], ["O", 0.3093, 0.6634, 0.8998], ["Y", 0.2705, 0.8325, 0.7972], ["O", 0.6058, 0.2663, 0.9035], ["O", 0.6581, 0.8274, 0.963], ["Er", 0.8265, 0.9557, 0.9308], ["O", 0.7648, 0.574, 0.9054], ["O", 0.501, 0.0318, 0.7915], ["O", 0.8082, 0.6405, 0.9641], ["O", 0.0768, 0.0838, 0.7545], ["Er", 0.4752, 0.6457, 0.9328], ["O", 0.6769, 0.3193, 0.9647], ["O", 0.8301, 0.1754, 0.6408], ["Y", 0.962, 0.6588, 0.9322], ["O", 0.4948, 0.9945, 0.9643], ["O", 0.512, 0.0234, 0.6902], ["O", 0.1318, 0.6134, 0.8123]]}, "structure_after_r2scan": {"lattice_angstrom": [[9.228, 5.328, 0.0], [-9.228, 5.328, 0.0], [0.0, 0.0, 45.415]], "sites_fractional": [["Si", 0.9966, 0.4983, 0.6051], ["Si", 0.1643, 0.8321, 0.6039], ["Si", 0.9999, 0.0079, 0.6038], ["Si", 0.1732, 0.3379, 0.6043], ["Si", 0.3317, 0.6677, 0.6056], ["Si", 0.3332, 0.1689, 0.604], ["Si", 0.5043, 0.5019, 0.6046], ["Si", 0.6681, 0.8365, 0.605], ["Si", 0.499, 0.0007, 0.5953], ["Si", 0.6614, 0.3327, 0.6045], ["Si", 0.8349, 0.6735, 0.604], ["Si", 0.8328, 0.1665, 0.6041], ["C", 0.1646, 0.6654, 0.5908], ["C", 0.3312, 0.9996, 0.5895], ["C", 0.1684, 0.1705, 0.5897], ["C", 0.3371, 0.5049, 0.5905], ["C", 0.4987, 0.8328, 0.5902], ["C", 0.499, 0.3339, 0.5895], ["C", 0.6679, 0.6705, 0.5902], ["C", 0.8314, 0.0018, 0.5896], ["C", 0.667, 0.1686, 0.5897], ["C", 0.8317, 0.5015, 0.5909], ["C", 0.0017, 0.8387, 0.59], ["C", 0.0009, 0.334, 0.5909], ["Si", 0.1656, 0.6654, 0.5488], ["Si", 0.3321, 0.9997, 0.5473], ["Si", 0.1672, 0.168, 0.5484], ["Si", 0.3338, 0.5007, 0.5487], ["Si", 0.4996, 0.8321, 0.5476], ["Si", 0.4997, 0.334, 0.5483], ["Si", 0.6673, 0.6675, 0.5486], ["Si", 0.8333, 0.0001, 0.5483], ["Si", 0.6673, 0.1675, 0.5473], ["Si", 0.8328, 0.5006, 0.5488], ["Si", 0.9999, 0.8339, 0.5484], ["Si", 0.0006, 0.3332, 0.5487], ["C", 0.1667, 0.5, 0.5342], ["C", 0.3333, 0.8333, 0.5342], ["C", 0.1667, 1.0, 0.5342], ["C", 0.3333, 0.3333, 0.5342], ["C", 0.5, 0.6667, 0.5342], ["C", 0.5, 0.1667, 0.5342], ["C", 0.6667, 0.5, 0.5342], ["C", 0.8333, 0.8333, 0.5342], ["C", 0.6667, 1.0, 0.5342], ["C", 0.8333, 0.3333, 0.5342], ["C", 0.0, 0.6667, 0.5342], ["C", 0.0, 0.1667, 0.5342], ["Si", 0.1667, 0.5, 0.4925], ["Si", 0.3333, 0.8333, 0.4925], ["Si", 0.1667, 1.0, 0.4925], ["Si", 0.3333, 0.3333, 0.4925], ["Si", 0.5, 0.6667, 0.4925], ["Si", 0.5, 0.1667, 0.4925], ["Si", 0.6667, 0.5, 0.4925], ["Si", 0.8333, 0.8333, 0.4925], ["Si", 0.6667, 1.0, 0.4925], ["Si", 0.8333, 0.3333, 0.4925], ["Si", 0.0, 0.6667, 0.4925], ["Si", 0.0, 0.1667, 0.4925], ["C", 0.1667, 0.6667, 0.4786], ["C", 0.3333, 0.0, 0.4786], ["C", 0.1667, 0.1667, 0.4786], ["C", 0.3333, 0.5, 0.4786], ["C", 0.5, 0.8333, 0.4786], ["C", 0.5, 0.3333, 0.4786], ["C", 0.6667, 0.6667, 0.4786], ["C", 0.8333, 0.0, 0.4786], ["C", 0.6667, 0.1667, 0.4786], ["C", 0.8333, 0.5, 0.4786], ["C", 0.0, 0.8333, 0.4786], ["C", 0.0, 0.3333, 0.4786], ["Si", 0.1667, 0.6667, 0.4371], ["Si", 0.3333, 0.0, 0.4371], ["Si", 0.1667, 0.1667, 0.4371], ["Si", 0.3333, 0.5, 0.4371], ["Si", 0.5, 0.8333, 0.4371], ["Si", 0.5, 0.3333, 0.4371], ["Si", 0.6667, 0.6667, 0.4371], ["Si", 0.8333, 0.0, 0.4371], ["Si", 0.6667, 0.1667, 0.4371], ["Si", 0.8333, 0.5, 0.4371], ["Si", 0.0, 0.8333, 0.4371], ["Si", 0.0, 0.3333, 0.4371], ["C", 1.0, 0.5, 0.4234], ["C", 0.1667, 0.8333, 0.4234], ["C", 0.0, 0.0, 0.4234], ["C", 0.1667, 0.3333, 0.4234], ["C", 0.3333, 0.6667, 0.4234], ["C", 0.3333, 0.1667, 0.4234], ["C", 0.5, 0.5, 0.4234], ["C", 0.6667, 0.8333, 0.4234], ["C", 0.5, 1.0, 0.4234], ["C", 0.6667, 0.3333, 0.4234], ["C", 0.8333, 0.6667, 0.4234], ["C", 0.8333, 0.1667, 0.4234], ["Si", 1.0, 0.5, 0.3817], ["Si", 0.1667, 0.8333, 0.3817], ["Si", 0.0, 0.0, 0.3817], ["Si", 0.1667, 0.3333, 0.3817], ["Si", 0.3333, 0.6667, 0.3817], ["Si", 0.3333, 0.1667, 0.3817], ["Si", 0.5, 0.5, 0.3817], ["Si", 0.6667, 0.8333, 0.3817], ["Si", 0.5, 1.0, 0.3817], ["Si", 0.6667, 0.3333, 0.3817], ["Si", 0.8333, 0.6667, 0.3817], ["Si", 0.8333, 0.1667, 0.3817], ["C", 0.1667, 0.6667, 0.3678], ["C", 0.3333, 0.0, 0.3678], ["C", 0.1667, 0.1667, 0.3678], ["C", 0.3333, 0.5, 0.3678], ["C", 0.5, 0.8333, 0.3678], ["C", 0.5, 0.3333, 0.3678], ["C", 0.6667, 0.6667, 0.3678], ["C", 0.8333, 0.0, 0.3678], ["C", 0.6667, 0.1667, 0.3678], ["C", 0.8333, 0.5, 0.3678], ["C", 0.0, 0.8333, 0.3678], ["C", 0.0, 0.3333, 0.3678], ["H", 0.1667, 0.6667, 0.3442], ["H", 0.3333, 0.0, 0.3442], ["H", 0.1667, 0.1667, 0.3442], ["H", 0.3333, 0.5, 0.3442], ["H", 0.5, 0.8333, 0.3442], ["H", 0.5, 0.3333, 0.3442], ["H", 0.6667, 0.6667, 0.3442], ["H", 0.8333, 0.0, 0.3442], ["H", 0.6667, 0.1667, 0.3442], ["H", 0.8333, 0.5, 0.3442], ["H", 0.0, 0.8333, 0.3442], ["H", 0.0, 0.3333, 0.3442], ["Si", 0.0003, 0.4979, 0.9986], ["Si", 0.1628, 0.8317, 0.9987], ["Si", 0.9994, 0.999, 0.0], ["Si", 0.1696, 0.333, 0.9987], ["Si", 0.3324, 0.6654, 0.0001], ["Si", 0.3381, 0.1691, 0.9985], ["Si", 0.502, 0.5002, 0.0013], ["Si", 0.6623, 0.8292, 0.9998], ["Si", 0.4964, 0.9956, 0.0006], ["Si", 0.6702, 0.3294, 0.9999], ["Si", 0.8301, 0.6646, 0.0002], ["Si", 0.836, 0.1644, 0.9999], ["C", 0.1654, 0.6661, 0.0128], ["C", 0.331, 0.9989, 0.0128], ["C", 0.1688, 0.166, 0.0128], ["C", 0.3336, 0.4993, 0.0137], ["C", 0.4984, 0.8312, 0.0141], ["C", 0.5033, 0.3326, 0.0135], ["C", 0.6664, 0.6668, 0.0145], ["C", 0.8318, 0.9968, 0.0133], ["C", 0.667, 0.1622, 0.0135], ["C", 0.8343, 0.4984, 0.0132], ["C", 0.9988, 0.8322, 0.0134], ["C", 0.0015, 0.3325, 0.013], ["Si", 0.1661, 0.6665, 0.0549], ["Si", 0.3322, 0.9996, 0.0549], ["Si", 0.1673, 0.1666, 0.0548], ["Si", 0.333, 0.4998, 0.0553], ["Si", 0.4997, 0.8328, 0.0555], ["Si", 0.5005, 0.3329, 0.0552], ["Si", 0.6667, 0.667, 0.0556], ["Si", 0.8328, 0.9992, 0.0552], ["Si", 0.6668, 0.1657, 0.0553], ["Si", 0.8336, 0.4995, 0.055], ["Si", 1.0, 0.8331, 0.0551], ["Si", 0.0003, 0.3333, 0.0549], ["C", 0.1667, 0.5, 0.0692], ["C", 0.3333, 0.8333, 0.0692], ["C", 0.1667, 1.0, 0.0692], ["C", 0.3333, 0.3333, 0.0692], ["C", 0.5, 0.6667, 0.0692], ["C", 0.5, 0.1667, 0.0692], ["C", 0.6667, 0.5, 0.0692], ["C", 0.8333, 0.8333, 0.0692], ["C", 0.6667, 1.0, 0.0692], ["C", 0.8333, 0.3333, 0.0692], ["C", 0.0, 0.6667, 0.0692], ["C", 0.0, 0.1667, 0.0692], ["Si", 0.1667, 0.5, 0.1109], ["Si", 0.3333, 0.8333, 0.1109], ["Si", 0.1667, 1.0, 0.1109], ["Si", 0.3333, 0.3333, 0.1109], ["Si", 0.5, 0.6667, 0.1109], ["Si", 0.5, 0.1667, 0.1109], ["Si", 0.6667, 0.5, 0.1109], ["Si", 0.8333, 0.8333, 0.1109], ["Si", 0.6667, 1.0, 0.1109], ["Si", 0.8333, 0.3333, 0.1109], ["Si", 0.0, 0.6667, 0.1109], ["Si", 0.0, 0.1667, 0.1109], ["C", 0.1667, 0.6667, 0.1248], ["C", 0.3333, 0.0, 0.1248], ["C", 0.1667, 0.1667, 0.1248], ["C", 0.3333, 0.5, 0.1248], ["C", 0.5, 0.8333, 0.1248], ["C", 0.5, 0.3333, 0.1248], ["C", 0.6667, 0.6667, 0.1248], ["C", 0.8333, 0.0, 0.1248], ["C", 0.6667, 0.1667, 0.1248], ["C", 0.8333, 0.5, 0.1248], ["C", 0.0, 0.8333, 0.1248], ["C", 0.0, 0.3333, 0.1248], ["Si", 0.1667, 0.6667, 0.1663], ["Si", 0.3333, 0.0, 0.1663], ["Si", 0.1667, 0.1667, 0.1663], ["Si", 0.3333, 0.5, 0.1663], ["Si", 0.5, 0.8333, 0.1663], ["Si", 0.5, 0.3333, 0.1663], ["Si", 0.6667, 0.6667, 0.1663], ["Si", 0.8333, 0.0, 0.1663], ["Si", 0.6667, 0.1667, 0.1663], ["Si", 0.8333, 0.5, 0.1663], ["Si", 0.0, 0.8333, 0.1663], ["Si", 0.0, 0.3333, 0.1663], ["C", 1.0, 0.5, 0.1801], ["C", 0.1667, 0.8333, 0.1801], ["C", 0.0, 0.0, 0.1801], ["C", 0.1667, 0.3333, 0.1801], ["C", 0.3333, 0.6667, 0.1801], ["C", 0.3333, 0.1667, 0.1801], ["C", 0.5, 0.5, 0.1801], ["C", 0.6667, 0.8333, 0.1801], ["C", 0.5, 1.0, 0.1801], ["C", 0.6667, 0.3333, 0.1801], ["C", 0.8333, 0.6667, 0.1801], ["C", 0.8333, 0.1667, 0.1801], ["Si", 1.0, 0.5, 0.2218], ["Si", 0.1667, 0.8333, 0.2218], ["Si", 0.0, 0.0, 0.2218], ["Si", 0.1667, 0.3333, 0.2218], ["Si", 0.3333, 0.6667, 0.2218], ["Si", 0.3333, 0.1667, 0.2218], ["Si", 0.5, 0.5, 0.2218], ["Si", 0.6667, 0.8333, 0.2218], ["Si", 0.5, 1.0, 0.2218], ["Si", 0.6667, 0.3333, 0.2218], ["Si", 0.8333, 0.6667, 0.2218], ["Si", 0.8333, 0.1667, 0.2218], ["C", 0.1667, 0.6667, 0.2357], ["C", 0.3333, 0.0, 0.2357], ["C", 0.1667, 0.1667, 0.2357], ["C", 0.3333, 0.5, 0.2357], ["C", 0.5, 0.8333, 0.2357], ["C", 0.5, 0.3333, 0.2357], ["C", 0.6667, 0.6667, 0.2357], ["C", 0.8333, 0.0, 0.2357], ["C", 0.6667, 0.1667, 0.2357], ["C", 0.8333, 0.5, 0.2357], ["C", 0.0, 0.8333, 0.2357], ["C", 0.0, 0.3333, 0.2357], ["H", 0.1667, 0.6667, 0.2592], ["H", 0.3333, 0.0, 0.2592], ["H", 0.1667, 0.1667, 0.2592], ["H", 0.3333, 0.5, 0.2592], ["H", 0.5, 0.8333, 0.2592], ["H", 0.5, 0.3333, 0.2592], ["H", 0.6667, 0.6667, 0.2592], ["H", 0.8333, 0.0, 0.2592], ["H", 0.6667, 0.1667, 0.2592], ["H", 0.8333, 0.5, 0.2592], ["H", 0.0, 0.8333, 0.2592], ["H", 0.0, 0.3333, 0.2592], ["O", 0.9974, 0.6828, 0.8589], ["O", 0.1543, 0.8303, 0.9615], ["O", 0.6657, 0.9706, 0.8449], ["O", 0.9466, 0.9449, 0.8477], ["Er", 0.2382, 0.7567, 0.6763], ["Er", 0.9176, 0.129, 0.8611], ["O", 0.1244, 0.3502, 0.8494], ["Er", 0.0754, 0.8357, 0.7323], ["Y", 0.4885, 0.773, 0.8688], ["O", 0.276, 0.8027, 0.7436], ["O", 0.7118, 0.4142, 0.7919], ["Y", 0.0118, 0.8794, 0.6685], ["O", 0.1152, 0.1888, 0.8996], ["O", 0.1912, 0.9619, 0.8131], ["O", 0.6451, 0.7612, 0.9011], ["O", 0.9948, 0.0207, 0.6391], ["O", 0.6523, 0.3688, 0.6988], ["O", 0.1705, 0.3848, 0.7589], ["Y", 0.7926, 0.7192, 0.8751], ["O", 0.656, 0.3221, 0.64], ["Y", 0.7329, 0.215, 0.8059], ["O", 0.5087, 0.5045, 0.9654], ["O", 0.8609, 0.0879, 0.797], ["Y", 0.6239, 0.8822, 0.798], ["O", 0.518, 0.9386, 0.9063], ["O", 0.1876, 0.352, 0.6404], ["O", 0.3345, 0.6758, 0.6417], ["O", 0.3541, 0.3273, 0.799], ["O", 0.9643, 0.4567, 0.9003], ["Y", 0.0216, 0.324, 0.9315], ["O", 0.0109, 0.7486, 0.7786], ["Er", 0.5574, 0.3803, 0.9345], ["O", 0.5535, 0.5048, 0.754], ["O", 0.3239, 0.8319, 0.8495], ["Er", 0.2991, 0.3335, 0.8709], ["O", 0.986, 0.4873, 0.6417], ["O", 0.5828, 0.215, 0.8391], ["O", 0.7374, 0.7608, 0.7894], ["O", 0.1739, 0.3345, 0.9628], ["O", 0.1885, 0.5284, 0.6934], ["Y", 0.651, 0.3669, 0.7452], ["Y", 0.2939, 0.6019, 0.7373], ["Y", 0.0195, 0.3272, 0.6689], ["O", 0.8337, 0.1187, 0.9059], ["O", 0.8459, 0.6872, 0.6401], ["Y", 0.4285, 0.1897, 0.6801], ["O", 0.9619, 0.8558, 0.9084], ["O", 0.3187, 0.1501, 0.8568], ["O", 0.8418, 0.1603, 0.9631], ["O", 0.3362, 0.3244, 0.7009], ["O", 0.1649, 0.8323, 0.6399], ["O", 0.6731, 0.9335, 0.7477], ["Er", 0.3963, 0.1561, 0.8098], ["O", 0.484, 0.6778, 0.7084], ["O", 0.3309, 0.1541, 0.639], ["Y", 0.4619, 0.055, 0.8733], ["O", 0.4021, 0.6816, 0.7839], ["Y", 0.9766, 0.9383, 0.7965], ["Er", 0.6584, 0.1264, 0.9352], ["O", 0.8859, 0.1537, 0.7001], ["Y", 0.8103, 0.5058, 0.6672], ["Er", 0.3263, 0.829, 0.9334], ["O", 0.5137, 0.5013, 0.64], ["Er", 0.1325, 0.9207, 0.8624], ["Y", 0.7514, 0.3938, 0.8721], ["Er", 0.2851, 0.264, 0.7465], ["Y", 0.696, 0.0017, 0.6735], ["O", 0.2159, 0.9737, 0.697], ["O", 0.2597, 0.9527, 0.9034], ["Er", 0.3792, 0.5149, 0.6719], ["O", 0.3352, 0.6712, 0.9638], ["O", 0.7413, 0.2177, 0.7552], ["Er", 0.8928, 0.1369, 0.7475], ["O", 0.0004, 0.4958, 0.9621], ["O", 0.884, 0.37, 0.8381], ["O", 0.4364, 0.1755, 0.7518], ["O", 0.7187, 0.5498, 0.8418], ["O", 0.9952, 0.9999, 0.9636], ["O", 0.4346, 0.5711, 0.8402], ["O", 0.8729, 0.8159, 0.7118], ["Y", 0.6719, 0.7281, 0.7359], ["O", 0.3522, 0.1803, 0.9619], ["Y", 0.9124, 0.5777, 0.813], ["Y", 0.17, 0.0602, 0.9319], ["Y", 0.5043, 0.0076, 0.7403], ["Er", 0.1191, 0.561, 0.8647], ["Y", 0.2381, 0.4594, 0.8061], ["O", 0.0196, 0.6794, 0.6939], ["Y", 0.5778, 0.5318, 0.8039], ["O", 0.425, 0.4353, 0.9077], ["O", 0.66, 0.8464, 0.6404], ["O", 0.2981, 0.6426, 0.9007], ["Y", 0.2628, 0.8038, 0.7972], ["O", 0.5922, 0.2357, 0.9039], ["O", 0.65, 0.8211, 0.9633], ["Er", 0.8181, 0.927, 0.9316], ["O", 0.7473, 0.5409, 0.9065], ["O", 0.4945, 0.0037, 0.792], ["O", 0.8229, 0.6623, 0.9644], ["O", 0.0723, 0.058, 0.7552], ["Er", 0.465, 0.6238, 0.9335], ["O", 0.6742, 0.314, 0.9637], ["O", 0.8248, 0.1689, 0.6403], ["Y", 0.9498, 0.6376, 0.9328], ["O", 0.4873, 0.987, 0.9643], ["O", 0.5033, 0.0047, 0.6905], ["O", 0.1273, 0.586, 0.8137]]}, "definitions": "The barrier for holes is the channel's valence edge less the insulator's, and that for electrons is the insulator's conduction edge less the channel's. By our own rule, the glass's valence edge passes over one filled level for every 20 anions, which in oxides usually puts it 0.2 to 0.7 eV under the highest, and with nitrogen can put it further. Its conduction edge passes over up to as many empty levels that are spread over fewer than ten atoms.", "run_times": ["r²SCAN and HSE06 on the channel's crystal in our DFT code (8 atoms): 8 s on 16 vCPUs (Intel Xeon).", "melt, quench and vibrations of the glass with PET-MAD, 6 runs (100 atoms): 2,174 to 2,250 s each on 4 vCPUs (AMD EPYC).", "r²SCAN relaxation of the glass in our DFT code, 6 runs (100 atoms): 109 to 441 s each on 16 vCPUs (AMD EPYC, Intel Xeon).", "levels of the glass in our DFT code, once with HSE06 and twice with dielectric-dependent PBE0, 6 runs (100 atoms): 219 to 550 s each on 16 vCPUs (AMD EPYC, Intel Xeon).", "melt and quench of the insulator on the channel with PET-MAD, 10 runs (275 atoms): 1,097 to 1,901 s each on 16 vCPUs (AMD EPYC).", "r²SCAN relaxation of the stack in our DFT code, 10 runs (371 atoms): 207 to 503 s each on 16 vCPUs (AMD EPYC, Intel Xeon)."]}